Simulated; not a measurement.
{"formula": "AuGa2", "space_group": "Fm-3m", "property": "relaxed structure and ground state", "method": {"name": "rVV10", "program": "VASP 6.6.1", "in_general": "The crystal is relaxed with density functional theory in VASP, a plane-wave PAW code, using rVV10, a nonlocal van der Waals functional, with spin. DFT starts from a learned potential's guess (PET-MAD or PET-OMat) where that lies near the starting structure, and from the starting structure too where the guess goes far. A few collinear magnetic orders are tried wherever a moment survives, and the relaxation keeps the starting symmetry unless such an order lowers it. All this is at 0 K, for perfectly ordered crystals, without zero-point energy, spin–orbit coupling or a Hubbard U. VASP gives the energies, forces and stresses, and our own optimiser moves the atoms and the cell, with the stress corrected for the finite cutoff."}, "structure": {"cell": {"a": 6.307}, "sites": [["Au", "4a", 0, 0, 0], ["Ga", "8c", 0.25, 0.25, 0.25]], "relaxed_in": "rVV10", "starting_structure": "a measured one from the Crystallography Open Database", "before_relaxation": {"space_group": "Fm-3m", "cell": {"a": 6.063}, "sites": [["Au", "4a", 0, 0, 0], ["Ga", "8c", 0.25, 0.25, 0.25]]}}, "values": {"volume_Å3_per_atom": 20.9, "density_g_per_cm3": 8.91, "formation_energy_eV_per_atom": -0.206, "band_gap_eV": 0.0, "magnetic_order": "none"}, "measured": ["Measured at an unlisted temperature: a = 6.063 Å (Wyckoff, Crystal Structures, volume 1, 1963; COD 9009000). The relaxed volume is 12.6% larger."], "notes_on_the_results": {"notes": ["Relaxed AuGa₂: space group Fm-3m, 3 atoms in the primitive cell, 20.90 Å³ per atom, 8.91 g/cm³", "Neighbours: Au has 8 Ga at 2.73 Å [cube]. Ga has 4 Au at 2.73 Å and 6 Ga at 3.15 Å.", "Formation energy: −0.206 eV per atom, from fcc Au (space group Fm-3m) and α-Ga (space group Cmce).", "Magnetism: no moments. No lower state came from starting with parallel spins.", "Band gap (rVV10): none, so it is a metal. The density of states at the Fermi level, averaged over about 0.1 eV, is 0.34 per eV per atom."]}, "run_times": {"this_calculation": ["VASP, rVV10 single point, 3 runs (3 atoms, light settings): from 16 s (5×5×5 k-mesh, spin-polarised) to 25 s (7×7×7 k-mesh, spin-polarised) on 16 vCPUs (AMD EPYC), summing to 58 s.", "The learned potential PET-OMat, finite-difference Hessian to precondition DFT's relaxation, 2 runs (3 atoms): 12 s each on 4 vCPUs (AMD EPYC).", "VASP, rVV10 relaxation, 2 runs (3 atoms): 51 s (7×7×7 k-mesh, 4 steps) and 1.8 min (12×12×12 k-mesh, 3 steps) on 16 vCPUs (AMD EPYC).", "VASP, rVV10 single point with band energies (3 atoms, 9×9×9 k-mesh, bands at 72 k-points): 38 s on 16 vCPUs (AMD EPYC).", "Together these used 69 vCPU-minutes."]}}